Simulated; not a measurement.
{"material": "amorphous SiO₂/largely crystalline HfO₂ with an oxide layer of 50% Dy and 50% Sr", "family": "dipole layers between amorphous silica and largely crystalline hafnia", "design": {"dopant": "Dy", "codopant": "Sr", "share": 50}, "added_cations_1e14_per_cm2": {"Dy": 3.63, "Sr": 3.63}, "method": "Learned potentials made this structure. NEP89 quenched the two films, and PET-MAD relaxed them, and then, with every mass set to 25 u, melted the middle of the stack at 5000 K, held it at 3200 K for 4.5 ps, cooled it to 1400 K in 9 ps and then to 100 K, and relaxed it. r²SCAN in our DFT code at 500 eV (PAW, Γ point, dipole correction) then relaxed it for up to 12 steps, towards 0.12 eV/Å. Atoms tagged 0 stayed where the potentials put them, and those tagged 2 moved as one body. The undoped stacks' and crystalline oxides' values were calculated beforehand in our DFT code, with the same PAW files. A threshold shift is the vacuum step of a blank, which is the same stack with a layer of HfO₂, less this stack's. The learned potential is poor for open 4f shells, so it melted Y in place of Dy, and only the DFT relaxation tells the two apart. There Dy is trivalent, with its 4f electrons held in the core, so their levels are left out of the gap.", "check_against_measurements": "This method missed its check: for six elements, differences between mean shifts were 0.32 V off, where 0.25 was allowed and predicting no change gives 0.44. That supports a large change's direction, and not its size. The other quantities are unchecked. Measured with Dy alone, in other stacks: about −0.25 V from a 1 nm cap, of which an unknown share reached the interface (Van Elshocht et al., Journal of Vacuum Science and Technology B 27, 209, 2009). Measured with Sr alone, in other stacks: the most negative of five caps of unknown dose (Kirsch et al., Applied Physics Letters, 2008), whose shifts were 0.25 to 0.6 V in size (Sivasubramani et al., VLSI Symposium 2007).", "limits": "There is no silicon channel, gate metal or fixed charge, and the layer was put at the interface by hand. The potentials have no explicit long-range electrostatics. PET-MAD's energies favour large dipoles more than r²SCAN's do, so it probably exaggerates differences between layers. The slab's free faces can set its gap. The melt's height is fixed by an assumed volume for each oxide, which the added thickness mostly repeats.", "note": "This is one small glass. Its step scatters from glass to glass by 0.6 to 1.2 V, depending on the layer, so only the mean of many is a prediction. A state's shares are as our DFT code divides it among the atoms, and another division would give other shares.", "caution": "Some of these results are doubtful; see the notes after them.", "zero_of_the_shifts": "The blank only adds HfO₂ to HfO₂, which should shift nothing, yet its vacuum step lies 0.26 ± 0.05 V from that of the stack with no layer, for an unknown cause. So the zero of these shifts is unsure by about that much, and those from the blank were mostly more negative than the measured ones.", "threshold_shift_of_all_cells_V": {"mean": -0.905, "standard_error": 0.085, "cells": 127, "mean_from_the_stack_with_no_layer": -0.65}, "r2SCAN": {"vacuum_step_hafnia_less_silica_eV": -0.883, "slab_gap_eV": 3.797, "highest_filled_state_shares": {"O": 0.95, "Si": 0.0, "Hf": 0.01, "Sr": 0.02, "Dy": 0.02}, "lowest_empty_state_shares": {"O": 0.42, "Si": 0.01, "Hf": 0.57, "Sr": 0.0, "Dy": 0.0}, "threshold_shift_V": -0.637, "largest_force_left_eV_per_angstrom": 0.074, "dopants": {"Dy": {"effective_coordination_number": 5.65, "oxygen_bond_angstrom": 2.278, "share_of_its_oxygens_on_Si": 0.47, "share_of_its_oxygens_on_Hf": 0.53}, "Sr": {"effective_coordination_number": 5.86, "oxygen_bond_angstrom": 2.553, "share_of_its_oxygens_on_Si": 0.48, "share_of_its_oxygens_on_Hf": 0.71}}, "Si_O_Si_bridges": 42, "oxygens_on_one_Si": 12, "O_O_bonds": 0}, "structure_from_the_learned_potentials": {"cell_angstrom": [10.5, 10.5, 29.0], "elements": "O Si O Si O O O Si O O Si Si O O Si Si O Si O Si O O O O O O Si O O Si Si O Si O O O O O O O O O Si O Si Si Si Si O O O O O O O O Si Si O O O O Si Si O O Si O O O O Si O O Hf O Hf O O O O O O O Hf Hf O Hf O O O O O O O O O O O Hf O Hf O O O Hf Hf O Hf O Hf O O O O Hf O O O O O Hf Hf Hf O Hf O Hf O O O O O Hf Hf O Hf Hf Hf O Hf O Hf O O Sr Sr O Sr Dy Dy Sr O O Dy O O O O Dy O O", "tags": "100110101110011100010110001110011100100000011001011110001000101100111110121121111111111222122111222222212111222122212121222111112221211222211122111111111111111111", "positions_angstrom": [[5.742, 1.612, 12.314], [8.084, 5.656, 6.589], [2.458, 1.23, 7.785], [9.626, 2.367, 13.272], [3.975, 5.849, 9.853], [4.621, 7.228, 5.494], [2.534, 3.449, 9.772], [8.967, 0.831, 7.173], [3.665, 7.536, 12.415], [3.269, 9.787, 11.133], [3.384, 4.525, 10.629], [7.81, 8.662, 6.791], [7.625, 8.585, 8.424], [8.518, 5.959, 10.903], [2.218, 6.708, 12.163], [6.615, 9.212, 9.581], [8.011, 5.58, 8.218], [2.859, 3.557, 5.756], [8.404, 7.239, 6.262], [7.834, 6.372, 16.363], [5.014, 1.647, 7.232], [5.573, 8.316, 10.499], [9.02, 2.328, 14.771], [6.356, 9.006, 6.159], [0.539, 3.223, 7.954], [4.599, 8.04, 7.958], [5.857, 2.76, 11.182], [9.379, 4.032, 9.887], [4.72, 8.671, 15.828], [5.016, 5.669, 5.908], [3.93, 6.607, 8.384], [7.577, 9.985, 10.671], [1.227, 7.408, 9.211], [6.356, 6.279, 15.687], [9.648, 1.973, 6.225], [4.716, 5.544, 7.486], [9.396, 3.869, 12.619], [10.43, 6.488, 8.942], [6.643, 5.344, 5.824], [5.637, 10.237, 8.747], [2.336, 6.854, 8.142], [2.965, 3.714, 7.368], [6.07, 1.26, 8.379], [7.132, 3.69, 11.448], [4.4, 8.786, 11.562], [10.417, 3.417, 6.435], [4.815, 8.59, 6.428], [8.786, 10.198, 11.755], [9.85, 0.458, 8.468], [10.206, 9.946, 10.996], [8.858, 1.24, 12.317], [2.566, 5.117, 11.944], [1.607, 7.214, 10.769], [3.967, 4.629, 5.161], [7.546, 1.38, 7.732], [0.984, 8.976, 9.033], [5.138, 0.548, 13.386], [3.644, 0.997, 6.643], [3.87, 9.921, 6.213], [9.304, 4.615, 6.204], [4.56, 3.703, 11.394], [1.226, 3.705, 5.452], [9.146, 5.6, 9.384], [8.594, 4.337, 11.302], [8.76, 9.914, 6.386], [3.258, 1.998, 5.396], [0.401, 10.412, 9.546], [5.283, 9.508, 12.76], [5.92, 2.188, 9.687], [7.576, 7.488, 17.619], [1.337, 1.092, 10.066], [2.073, 2.758, 8.32], [6.998, 0.172, 17.447], [3.313, 9.111, 22.017], [8.832, 3.841, 18.578], [8.483, 7.917, 20.16], [1.561, 7.997, 22.302], [3.158, 7.739, 17.973], [1.748, 10.367, 19.565], [2.919, 4.92, 19.079], [0.925, 8.055, 15.955], [8.298, 5.407, 19.708], [5.095, 2.389, 20.219], [2.456, 10.086, 16.551], [3.407, 1.2, 19.744], [3.446, 6.674, 19.67], [3.022, 1.981, 17.972], [10.311, 0.084, 23.405], [8.56, 4.181, 23.831], [5.059, 4.181, 23.839], [5.135, 2.41, 15.935], [8.563, 1.375, 23.78], [1.563, 9.435, 23.829], [5.118, 7.787, 20.263], [0.169, 5.04, 18.614], [1.544, 7.523, 20.08], [10.31, 9.111, 22.016], [8.56, 9.433, 23.831], [5.06, 6.624, 23.782], [3.312, 5.331, 23.407], [10.308, 1.334, 21.821], [3.313, 0.08, 23.408], [1.558, 6.625, 23.774], [10.204, 7.944, 18.202], [1.557, 1.377, 23.778], [10.381, 1.1, 19.636], [10.144, 6.654, 19.703], [6.123, 0.382, 14.656], [6.811, 0.082, 23.408], [3.313, 3.861, 22.016], [8.559, 2.746, 22.305], [8.825, 7.004, 15.211], [6.807, 3.862, 22.018], [3.313, 1.334, 21.825], [5.061, 9.432, 23.835], [1.752, 3.572, 18.281], [6.806, 6.585, 21.826], [1.678, 3.663, 16.279], [6.808, 9.113, 22.015], [1.537, 2.472, 20.15], [10.31, 6.583, 21.821], [8.56, 7.997, 22.305], [6.809, 5.33, 23.409], [10.033, 8.647, 14.551], [4.943, 0.197, 18.942], [8.623, 9.428, 17.849], [3.315, 6.16, 15.493], [1.487, 9.009, 17.997], [1.564, 4.183, 23.831], [3.312, 6.584, 21.824], [5.064, 1.375, 23.784], [8.69, 2.567, 20.192], [8.562, 6.622, 23.775], [4.645, 6.871, 16.686], [6.816, 6.809, 19.648], [10.312, 3.859, 22.016], [5.061, 7.994, 22.306], [1.562, 2.745, 22.304], [10.312, 5.331, 23.404], [10.402, 10.439, 17.855], [6.73, 1.291, 19.432], [8.953, 9.702, 15.795], [5.06, 2.744, 22.308], [6.809, 1.336, 21.824], [0.718, 2.116, 13.363], [0.684, 1.319, 15.861], [6.769, 8.541, 14.437], [8.506, 0.106, 19.555], [3.584, 3.714, 14.756], [7.204, 1.887, 15.949], [2.684, 8.525, 14.781], [0.517, 5.651, 15.685], [10.342, 2.491, 18.116], [3.585, 0.83, 13.736], [4.514, 0.418, 16.721], [7.236, 2.7, 18.06], [8.713, 9.141, 12.982], [1.314, 6.989, 13.467], [1.019, 9.804, 13.864], [1.808, 0.573, 12.159], [5.302, 6.075, 18.474], [8.481, 4.979, 16.837]]}, "structure_after_r2SCAN": {"cell_angstrom": [10.5, 10.5, 29.0], "elements": "O Si O Si O O O Si O O Si Si O O Si Si O Si O Si O O O O O O Si O O Si Si O Si O O O O O O O O O Si O Si Si Si Si O O O O O O O O Si Si O O O O Si Si O O Si O O O O Si O O Hf O Hf O O O O O O O Hf Hf O Hf O O O O O O O O O O O Hf O Hf O O O Hf Hf O Hf O Hf O O O O Hf O O O O O Hf Hf Hf O Hf O Hf O O O O O Hf Hf O Hf Hf Hf O Hf O Hf O O Sr Sr O Sr Dy Dy Sr O O Dy O O O O Dy O O", "tags": "100110101110011100010110001110011100100000011001011110001000101100111110121121111111111222122111222222212111222122212121222111112221211222211122111111111111111111", "positions_angstrom": [[5.871, 1.57, 12.178], [8.084, 5.656, 6.589], [2.458, 1.23, 7.785], [9.766, 2.383, 13.148], [4.007, 5.853, 9.851], [4.621, 7.228, 5.494], [2.553, 3.474, 9.757], [8.967, 0.831, 7.173], [3.682, 7.535, 12.331], [3.372, 9.766, 10.968], [3.418, 4.522, 10.614], [7.81, 8.662, 6.791], [7.625, 8.585, 8.424], [8.546, 5.99, 10.9], [2.246, 6.697, 12.104], [6.654, 9.235, 9.575], [8.011, 5.58, 8.218], [2.859, 3.557, 5.756], [8.404, 7.239, 6.262], [8.062, 6.267, 16.051], [5.014, 1.647, 7.232], [5.663, 8.275, 10.471], [9.26, 2.272, 14.667], [6.356, 9.006, 6.159], [0.539, 3.223, 7.954], [4.599, 8.04, 7.958], [5.914, 2.789, 11.134], [9.368, 4.045, 9.87], [4.975, 8.602, 15.629], [5.016, 5.669, 5.908], [3.93, 6.607, 8.384], [7.631, 10.038, 10.622], [1.223, 7.413, 9.19], [6.589, 6.189, 15.365], [9.648, 1.973, 6.225], [4.716, 5.544, 7.486], [9.456, 3.906, 12.584], [10.43, 6.488, 8.942], [6.643, 5.344, 5.824], [5.637, 10.237, 8.747], [2.336, 6.854, 8.142], [2.965, 3.714, 7.368], [6.07, 1.26, 8.379], [7.139, 3.764, 11.462], [4.456, 8.761, 11.484], [10.417, 3.417, 6.435], [4.815, 8.59, 6.428], [8.874, 10.262, 11.672], [9.85, 0.458, 8.468], [10.306, 10.03, 10.949], [8.909, 1.307, 12.212], [2.606, 5.11, 11.926], [1.619, 7.197, 10.729], [3.967, 4.629, 5.161], [7.546, 1.38, 7.732], [0.984, 8.976, 9.033], [5.258, 0.544, 13.274], [3.644, 0.997, 6.643], [3.87, 9.921, 6.213], [9.304, 4.615, 6.204], [4.575, 3.672, 11.389], [1.226, 3.705, 5.452], [9.144, 5.616, 9.38], [8.619, 4.37, 11.298], [8.76, 9.914, 6.386], [3.258, 1.998, 5.396], [0.461, 10.45, 9.492], [5.297, 9.479, 12.706], [5.958, 2.265, 9.626], [7.814, 7.385, 17.307], [1.402, 1.15, 9.959], [2.073, 2.758, 8.32], [7.261, 0.135, 17.204], [3.602, 9.018, 21.706], [9.122, 3.75, 18.28], [8.744, 7.828, 19.833], [1.85, 7.904, 21.991], [3.401, 7.626, 17.671], [2.013, 10.293, 19.298], [3.196, 4.836, 18.769], [1.16, 8.037, 15.764], [8.6, 5.313, 19.415], [5.369, 2.302, 19.913], [2.732, 10.004, 16.321], [3.672, 1.107, 19.453], [3.735, 6.583, 19.364], [3.296, 1.88, 17.669], [10.601, -0.009, 23.094], [8.849, 4.088, 23.52], [5.348, 4.088, 23.527], [5.35, 2.416, 15.692], [8.852, 1.282, 23.469], [1.852, 9.342, 23.518], [5.412, 7.696, 19.95], [0.453, 4.958, 18.278], [1.819, 7.444, 19.766], [10.6, 9.018, 21.705], [8.849, 9.34, 23.52], [5.35, 6.531, 23.47], [3.602, 5.238, 23.096], [10.597, 1.241, 21.509], [3.602, -0.013, 23.097], [1.847, 6.532, 23.463], [10.447, 7.829, 17.918], [1.846, 1.284, 23.466], [10.649, 1.013, 19.346], [10.419, 6.55, 19.404], [6.281, 0.346, 14.502], [7.1, -0.011, 23.096], [3.603, 3.768, 21.705], [8.848, 2.652, 21.994], [9.073, 6.891, 14.92], [7.096, 3.769, 21.706], [3.602, 1.241, 21.514], [5.351, 9.339, 23.523], [2.042, 3.474, 17.986], [7.095, 6.492, 21.514], [1.949, 3.596, 15.994], [7.098, 9.02, 21.704], [1.824, 2.4, 19.848], [10.6, 6.49, 21.51], [8.849, 7.904, 21.994], [7.099, 5.237, 23.098], [10.29, 8.536, 14.296], [5.199, 0.091, 18.675], [8.876, 9.326, 17.602], [3.531, 6.16, 15.187], [1.734, 8.905, 17.747], [1.853, 4.09, 23.52], [3.601, 6.491, 21.512], [5.354, 1.282, 23.472], [9.001, 2.49, 19.892], [8.851, 6.529, 23.464], [4.895, 6.779, 16.397], [7.096, 6.691, 19.34], [10.601, 3.766, 21.705], [5.35, 7.901, 21.995], [1.852, 2.652, 21.992], [10.601, 5.238, 23.093], [10.657, 10.331, 17.595], [7.0, 1.203, 19.155], [9.178, 9.535, 15.575], [5.349, 2.651, 21.997], [7.099, 1.243, 21.512], [0.854, 2.137, 13.134], [0.964, 1.242, 15.614], [7.004, 8.526, 14.268], [8.776, 0.026, 19.296], [3.817, 3.678, 14.461], [7.399, 1.88, 15.754], [2.924, 8.485, 14.615], [0.739, 5.601, 15.575], [10.629, 2.399, 17.816], [3.722, 0.921, 13.599], [4.763, 0.369, 16.482], [7.481, 2.655, 17.827], [8.865, 9.163, 12.847], [1.308, 6.989, 13.368], [1.255, 9.772, 13.666], [1.968, 0.594, 12.035], [5.566, 5.97, 18.178], [8.701, 4.878, 16.551]]}, "notes_on_the_results": {"known_limit": "Where our DFT code holds a lanthanide's 4f shell in the core, it uses pslibrary's PAW files with an added f projector. That projector was set by agreement with VASP, so a repeat in VASP isn't wholly independent. "}, "run_times": ["melt and quench of 2 cells with the learned potential PET-MAD, 64 runs (162 atoms): 2,756 to 5,917 s each on 4 vCPUs (AMD EPYC, Intel Xeon).", "r²SCAN relaxation in our DFT code, 128 runs (162 atoms): 117 to 657 s each on 16 vCPUs (AMD EPYC, Intel Xeon).", "HSE06 single point in our DFT code, 3 runs (162 atoms): 577 to 1,061 s each on 16 vCPUs (AMD EPYC, Intel Xeon)."]}